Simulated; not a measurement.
{"series": "Loss of Cl from MCl(OH)2 as a radical, in the gas", "what_changes": "the central atom, M", "about": "These values are gathered from the members' own records, and the series may have further members that aren't given here. A pair of members is compared in the methods that have both. The methods disagree on it if two put it in opposite orders, each by more than any stated margin, and it's otherwise too close to tell if one is within that margin. Signs are counted likewise. A percentage is null where the mean size is within the margin. Agreement between methods doesn't show that they're right.", "quantities": [{"quantity": "the reaction's enthalpy at 298 K, in kJ/mol", "methods_and_checks": ["Single points, in Gaussian bases, on PBE0-D3(BJ) structures, with shared vibrational and spin–orbit terms. CCSD(T) is in a triple-zeta basis, with MP2's correction to quadruple zeta. A member may never have been made. The check that follows covers only the members that are marked as within it. On 36 measured main-group bond enthalpies (nearly all to H, halogens or alkyls, and none of them to Ga or In), ωB97M-V is off by a mean of 10 kJ/mol (3.1%), and passes the marks that were set beforehand."], "members": [{"member": "BCl(OH)2", "ωB97M-V": 516.4, "PBE0-D3(BJ)": 502.3, "r²SCAN-D4": 497.9, "ωB97M(2)": 509.8, "CCSD(T)": 503.5}, {"member": "AlCl(OH)2", "ωB97M-V": 504.2, "PBE0-D3(BJ)": 483.2, "r²SCAN-D4": 487.0, "ωB97M(2)": 493.2, "CCSD(T)": 493.7}, {"member": "GaCl(OH)2", "ωB97M-V": 414.9, "PBE0-D3(BJ)": 410.8, "r²SCAN-D4": 409.5, "ωB97M(2)": 416.3, "CCSD(T)": 417.6}, {"member": "InCl(OH)2", "ωB97M-V": 370.9, "PBE0-D3(BJ)": 361.8, "r²SCAN-D4": 359.8, "ωB97M(2)": 368.2, "CCSD(T)": 364.2}], "agreement": {"margin": 4.0, "all methods": {"on_each_member's_sign": {"agree": 4, "disagree": 0}, "on_each_pair's_order": {"agree": 6, "disagree": 0}}, "PBE0-D3(BJ) against ωB97M-V": {"on_each_member's_sign": {"agree": 4, "disagree": 0}, "on_each_pair's_order": {"agree": 6, "disagree": 0}, "mean_difference": -12.1, "mean_absolute_difference_as_percent_of_the_mean_size": 2.7, "mean_absolute_difference_in_changes_between_members_as_percent_of_their_mean_size": 10.6}, "r²SCAN-D4 against ωB97M-V": {"on_each_member's_sign": {"agree": 4, "disagree": 0}, "on_each_pair's_order": {"agree": 6, "disagree": 0}, "mean_difference": -13.0, "mean_absolute_difference_as_percent_of_the_mean_size": 2.9, "mean_absolute_difference_in_changes_between_members_as_percent_of_their_mean_size": 8.6}, "ωB97M(2) against ωB97M-V": {"on_each_member's_sign": {"agree": 4, "disagree": 0}, "on_each_pair's_order": {"agree": 6, "disagree": 0}, "mean_difference": -4.72, "mean_absolute_difference_as_percent_of_the_mean_size": 1.2, "mean_absolute_difference_in_changes_between_members_as_percent_of_their_mean_size": 7.8}, "CCSD(T) against ωB97M-V": {"on_each_member's_sign": {"agree": 4, "disagree": 0}, "on_each_pair's_order": {"agree": 6, "disagree": 0}, "mean_difference": -6.85, "mean_absolute_difference_as_percent_of_the_mean_size": 1.8, "mean_absolute_difference_in_changes_between_members_as_percent_of_their_mean_size": 9.6}}}, {"quantity": "the length of the bond that breaks, in Å", "methods_and_checks": ["Relaxed in PBE0-D3(BJ), in the DFT code. On 33 measured gas-phase bond lengths, PBE0-D3(BJ) is off by a mean of 0.009 Å (0.5%), and passes the marks that were set beforehand."], "members": [{"member": "BCl(OH)2", "PBE0-D3(BJ)": 1.788}, {"member": "AlCl(OH)2", "PBE0-D3(BJ)": 2.081}, {"member": "GaCl(OH)2", "PBE0-D3(BJ)": 2.128}, {"member": "InCl(OH)2", "PBE0-D3(BJ)": 2.323}]}]}